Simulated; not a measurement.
{"fragment": "SiBr3", "formula": "SiBr3", "face": "C54-TiSi₂(111)", "about": "Part of a network of reactions for the thermal atomic layer deposition of TiSi2 on itself. The slab was cut from the crystal at rev-vdW-DF2's lattice (a = 4.805, b = 8.267, c = 8.541 Å), and is 6.9 Å thick, with its lowest 42% of atoms held and Si outermost. In rev-vdW-DF2 it had the lowest surface energy of 26 endings of 9 low-index faces that aren't polar, each in its smallest cell, at chemical potentials midway between those of the film's equilibria with its two neighbouring solids. In rev-vdW-DF2's tests of this slab with Cl, CO and an adatom, a finer k-mesh than the energies' moved an energy of adsorption by up to 0.01 eV (1.1%), a wider cell (where the site was the same) by 0.006 eV (0.5%), and more held layers by 0.04 eV (3.5%), where the percentages are of those energies' mean size. The film is taken to be this form of the crystal, though it may grow in another, or be amorphous.", "method": "Plane-wave PAW DFT. rev-vdW-DF2 made the structures and vibrations, from starts that learned potentials proposed, and r²SCAN+rVV10, optB88-vdW and RPBE are single points on those structures. optB88-vdW is close kin to rev-vdW-DF2, so their agreement shows little, and RPBE has no dispersion, so it binds large fragments too weakly. A star marks what is adsorbed. Each fragment is alone in its cell on a clean face, where a film that grows is crowded and rough. Energies are electronic, with no zero-point energy unless they say so. The slab is Ti24Si48, with its lowest 30 atoms held, in a cell of 1.36 nm² by 22.5 Å, with a dipole correction. Its k-mesh is 2×2 shifted for structures and 3×3 for energies, which are extrapolated from a Gaussian smearing of 0.2 eV. Each energy had a search for lower electronic states. rev-vdW-DF2's also tested for a magnet, and the other methods have spin only where it found one. Free molecules and solids were relaxed in rev-vdW-DF2 too, in cells and meshes of their own, and each method has one cutoff for them and the slab. Atoms count as bonded within 1.22 times the sum of their covalent radii plus 0.1 Å, and hollows of different stacking aren't told apart. Wavenumbers are with the slab held still, so by the reduced mass the stretch of a bond to one of its atoms is too low, by up to about half where that atom is much the lighter.", "search": "The learned potential PET-MAD relaxed 112 starts, which were made by docking it at random sites. It then tried 64 changes to the lowest. Another learned potential relaxed 144 more starts. DFT relaxed 5 of the proposed structures.", "known_errors": ["Against 9 binding energies of H, O and small molecules on Ru, Rh and Ir, derived from measurements, the mean absolute error was 0.33 eV (29% of the mean size) in rev-vdW-DF2, 0.49 (43%) in r²SCAN+rVV10, 0.33 (29%) in optB88-vdW and 0.29 (25%) in RPBE. In rev-vdW-DF2, all of them were too strong. RPBE's error is mostly that of NH₃ and two alkanes, which it binds too weakly or not at all. In rev-vdW-DF2, 7 differences between them of over 0.2 eV (0.61 on average) were 25% off, and 100% had the right sign. So rev-vdW-DF2 missed our pass mark (0.2 eV and 25%, with differences under 50% off and 85% right in sign). Trends between faces are barely tested. No measured case had a halogen, a precursor or a large ligand, or was on Mo or a compound.", "A random 75 early fragments were searched again, about three times as hard and from another seed. In rev-vdW-DF2 that found a state over 0.1 eV lower (3% of a mean formation energy) in 6 of them, by at most 0.8 eV. The larger ones among them had had about 50 to 65 starts on PET-MAD, where later ones have 112."], "first_starts_that_became_something_else_on_PET-MAD": {"SiBr2* + Br*": 16, "SiBr* + 2 Br*": 1}, "formation_energy_eV": {"reaction": "3 HBr(g) + SiH4(g) → SiBr3* + 3.5 H2(g)", "rev-vdW-DF2": -3.37, "r²SCAN+rVV10": -3.36, "optB88-vdW": -3.46, "RPBE": -2.14, "range": "1.32 eV, 43% of their mean size (0.10 eV without RPBE)", "signs": "agree"}, "in_rev-vdW-DF2": {"bonded": "Si to 1 Si and 1 Ti", "bonds_to_the_slab_Å": {"Si2–Ti(s)": [2.59], "Si2–Si(s)": [2.87]}, "own_bonds_Å": {"Br1–Si2": 2.3, "Si2–Br3": 2.34, "Si2–Br4": 2.3}, "bader_charge_e": -0.54, "bader_charges_e": {"Br1": -0.63, "Si2": 1.32, "Br3": -0.6, "Br4": -0.63}, "work_function_eV": {"clean": 4.68, "with_it": 5.29}, "d_band_centre_of_the_bonded_atoms_when_clean_eV": 1.13, "largest_move_of_a_slab_atom_Å": 0.06, "wavenumbers_cm-1": "16 21 29 65 72 76 104 109 154 330 351 359", "poses_and_their_eV_above_it_on_the_structures_mesh": [["Si to 1 Si and 1 Ti", 0.0], ["Si to 1 Si; Br to 1 Ti", 0.41], ["Br to 1 Ti; Si to 1 Si", 0.41], ["Si to 1 Si", 0.43]], "structure_Å": "Br1 0.00 0.00 2.77; Si2 1.68 -1.05 1.60; Br3 3.54 -0.05 2.61; Br4 1.74 -3.13 2.59; Ti(s) 1.40 -0.74 -0.95; Si(s) -0.25 -2.44 -0.01"}, "run_times": ["a search for a fragment's poses with the learned potential PET-MAD (76 atoms): 343 s on 16 vCPUs (AMD EPYC).", "relaxations with a learned potential, and not DFT (76 atoms): 10 s on one shared H100.", "rev-vdW-DF2 relaxation of a slab, 6 runs (72 to 76 atoms): 25 to 149 s each on 16 vCPUs (AMD EPYC).", "rev-vdW-DF2 single point on a slab, with a search for lower electronic states, 3 runs (72 to 76 atoms): 15 to 238 s each on 16 vCPUs (AMD EPYC).", "r²SCAN+rVV10 single point on a slab, with a search for lower electronic states, 2 runs (72 to 76 atoms): 68 to 139 s each on 16 vCPUs (AMD EPYC).", "optB88-vdW single point on a slab, with a search for lower electronic states, 2 runs (72 to 76 atoms): 23 to 32 s each on 16 vCPUs (AMD EPYC).", "RPBE single point on a slab, with a search for lower electronic states, 2 runs (72 to 76 atoms): 25 to 31 s each on 16 vCPUs (AMD EPYC).", "rev-vdW-DF2 force constants of an adsorbate by finite differences in the DFT code (76 atoms): 330 s on 16 vCPUs (AMD EPYC)."]}